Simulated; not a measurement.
{"formula": "SnS2", "space_group": "P-3m1", "property": "the optical frequencies, with the atoms that move in each", "method": {"name": "lattice dynamics at Γ, starting from the crystal as relaxed in BLYP", "program": "our DFT code", "run_in": "BLYP", "as_run": ["Our DFT code calculated the vibrations at Γ by perturbation theory in BLYP, for the relaxed crystal."], "in_general": "The harmonic frequencies at the zone centre of the primitive cell are calculated in the ground state's own method and magnetic order, for a metal or an insulator. They leave out the longitudinal shift, anharmonicity and the rest of the zone, so they can't show that a crystal is stable. Against 15 or more crystals' measurements, r²SCAN's and HSE06's highest frequency was typically 2 or 3% off, more if soft. Our DFT code gives the force constants, or VASP the forces on displaced atoms, from which our own scripts take them. The scripts impose the crystal's symmetry and the acoustic sum rule, and find the modes."}, "notes": ["Our DFT code calculated the vibrations at Γ by perturbation theory in BLYP, for the relaxed crystal."], "caution": "Some of these results are doubtful; see the notes after them.", "values": {"lowest_optical_vibration_at_Γ_in_cm⁻¹": 174, "highest_vibration_at_Γ_without_the_longitudinal_shift_in_cm⁻¹": 317}, "structure": {"cell": {"a": 3.795, "c": 10.719}, "sites": [["Sn", "1a", 0, 0, 0], ["S", "2d", "1/3", "2/3", 0.1384]], "relaxed_in": "BLYP", "starting_structure": "a measured one from the Crystallography Open Database"}, "notes_on_the_results": {"notes": ["Optical vibrations at Γ in cm⁻¹, each with the element that has the largest share of its kinetic energy: 174 (×2, 65% S), 176 (×2, 100% S), 277 (100% S), 317 (65% S). In a polar crystal these are the transverse frequencies.", "Each element's frequency in cm⁻¹, if one of its atoms moved in every primitive cell, all in step, with the other atoms held, as a root mean square over sites and directions: Sn 137 and S 201. That leaves out the forces between an atom and its own copies, the nearest 3.8 Å away, so an atom that moved alone could be far faster. The root mean square of all the frequencies at Γ, with the three acoustic ones as zero, is 182 cm⁻¹."], "on_the_method": {"caveats": ["Its layers, chains or molecules are all but unbound in this functional, so its volume probably depends on where the relaxation stopped."]}}, "run_times": {"this_calculation": ["Our DFT code, BLYP DFPT Γ-point phonons with their ground state (3 atoms, 144 k-points): 54 s on 4 vCPUs (Intel Xeon)."]}}